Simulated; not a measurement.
{"formula": "Sc2Pt9Bi", "space_group": "P4/mmm", "property": "Bader charges", "method": {"name": "r²SCAN, with Bader's analysis of the density", "program": "our DFT code", "known_error": "In our tests on over 100 crystals, our DFT code's and VASP's mean charges of an element differed by 0.01 e in the median, and by about 0.3 e at most, in perchlorates, where our DFT code's match a calculation with all the electrons."}, "notes": ["Sites are numbered by element in the order of the structure's list, and are given only where an element's atoms differ by 0.05 e or more.", "A Bader charge is not an oxidation state: in a salt it's usually smaller, and in an alloy it also counts how the atoms share the space.", "Our own script averages the atoms' charges, and gives any maximum of the density on a bond between two like atoms of a non-metal or metalloid to those atoms.", "Electrons between the atoms, as in an electride, count as an atom's unless the density has a maximum there.", "The values leave out spin–orbit coupling."], "values": {"mean_charges_e": {"Sc": 1.73, "Pt": -0.5, "Bi": 1.03}, "charges_of_unlike_sites_e": {"Pt1": -0.45, "Pt2": -0.59, "Pt3": -0.52, "Pt4": -0.46}, "mean_basin_volumes_Å3": {"Sc": 9.1, "Pt": 18.0, "Bi": 16.6}}, "structure": {"cell": {"a": 4.01, "c": 12.211}, "sites": [["Sc", "2g", 0, 0, 0.3405], ["Pt", "1c", 0.5, 0.5, 0], ["Pt", "2e", 0, 0.5, 0.5], ["Pt", "2h", 0.5, 0.5, 0.3376], ["Pt", "4i", 0, 0.5, 0.1781], ["Bi", "1a", 0, 0, 0]], "relaxed_in": "r²SCAN", "starting_structure": "a calculated one from the Alexandria database"}, "ground_state": {"method": "r²SCAN", "program": "our DFT code", "energy_above_hull_meV_per_atom": 39, "magnetic_order": "none"}, "run_times": {"this_property": ["Our DFT code, r²SCAN single point with Bader charges (12 atoms, 432 k-points): 26 s on 4 vCPUs (AMD EPYC)."]}}